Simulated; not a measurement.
{"what": "Decomposition of SiCl(CH3)3 in the gas", "formula": "SiC3H9Cl", "about": "The first step by which one uncharged molecule falls into two, in the gas, which competes with atomic layer deposition. Routes of several steps, chains of radicals, reactions between molecules and those on surfaces weren't searched, and any of them can be far faster. The molecule is a precursor, a co-reactant or a possible by-product of a cycle that deposits a conductor, and may never have been made. Formulas show which atoms are joined, and no multiple bonds.", "method": {"program": "The DFT code, in Gaussian basis sets, with all electrons and scalar relativity (X2C), but for the values that are marked as in plane waves.", "search": "The learned potential OrbMol-v2 searched each species' shapes, conformers and spins. It also ranked the breaking of every bond outside a ring, and the usual eliminations, in which an atom or group moves through a ring of up to six to another that then leaves. It sought the saddles of up to six with low products. DFT followed the loss of each ligand from a metal, and what the potential found likeliest of the rest. Retro-ene steps, those that break two bonds of a ring, and most within one alkyl group weren't searched.", "structures": "The lowest few forms of each low spin, and the saddles, were relaxed in PBE0-D3(BJ), which also gave the harmonic vibrations. That used x2c-TZVPPall on C and H, and the energies' basis on other atoms.", "energies": "Single points on those structures, each with a search for lower electronic states, in x2c-TZVPPall (quadruple zeta from K on) with added diffuse functions, and with no counterpoise correction. Open shells are unrestricted, and so is a singlet where that lowers it. Each species has the spin that is lowest in ωB97M-V, which is the main method, and a saddle has the molecule's. ωB97M(2) is a double hybrid, which can fail badly for a partly filled d shell.", "CCSD(T)": "On restricted Hartree–Fock orbitals, in x2c-TZVPPall, plus MP2's change on going to x2c-QZVPPall with added diffuse functions. Hf to Hg instead have cc-pwCVTZ-PP and cc-pwCVQZ-PP, with core potentials. The valence is correlated, with any shells just under it. It isn't extrapolated to a complete basis.", "plane_waves": "Four functionals that are used on metals' surfaces are shown for comparison, and enter no rate. They are PAW single points on the same structures and spins, with 10 Å or more between periodic images, and cutoffs centred on 510 or 570 eV. RPBE has no dispersion, and optB88-vdW is close kin to rev-vdW-DF2, so their agreement shows little.", "thermal_terms": "An ideal gas of rigid rotors with unscaled harmonic vibrations, in one conformer. The entropy of modes under about 100 cm⁻¹ is damped by Grimme's formula. All the methods share these terms, and the spin–orbit shift.", "charges_and_bond_orders": "Intrinsic charges come from the DFT code's own form of intrinsic atomic orbitals, and bond orders are Wiberg–Mayer indices in similar orbitals.", "rates": "A channel with a saddle has transition-state theory's rate, with no tunnelling. One without is a rough ceiling, as no path was calculated: the equilibrium constant, times the rate at which its products would rejoin at every collision of hard spheres 5 Å across. That ceiling and kT/h cap every channel. A barrier to rejoining, a change of spin or the need to line up can make the real rate lower by powers of ten. Each is then slowed to 100 Pa of N2 by Lindemann and Hinshelwood's formula, with strong collisions and harmonic states. They're forward rates alone, and an error of 10 kJ/mol changes one 8-fold at 300 °C. The shared entropies' error can be tenfold too, and isn't in the spread."}, "check_against_measurements": "A check on 9 measured activation energies (of β-hydride elimination from alkyls of B, Al and Ga, and of the decay of SiH4, Si2H6 and GeH4) missed its marks, as only 5 gave a saddle in PBE0. With ωB97M-V added for such saddles, 9 of the same cases give one, and ωB97M-V is off by a mean of 10 kJ/mol (6.3%), and most on Si2H6, whose saddle lies under its products. Its changes between like molecules are 83% off, and too few are clear for a verdict. On 36 measured main-group bond enthalpies (nearly all to H, halogens or alkyls, and none of them to Ga or In), ωB97M-V is off by a mean of 10 kJ/mol (3.1%), and passes the marks that were set beforehand. Those had too few cases like this molecule's fastest channel to check it. Against 5 measured rates of silanes' and aluminium alkyls' eliminations at high pressure, the rates were off by a mean factor of 18.1 in ωB97M-V, 19.8 in PBE0-D3(BJ) and 86.0 in r²SCAN-D4. As free-energy barriers, in ωB97M-V, 8 differences between them of over 0.2 eV (0.68 on average) were 29% off, and 100% had the right sign. So ωB97M-V missed our pass mark (tenfold, with differences under 50% off and 85% right in sign). No transition metal's rate was checked, nor the slowing at low pressure.", "searched": {"starts_of_the_molecule": 16, "channels_ranked_by_the_learned_potential": 7, "saddles_sought": 3, "saddles_that_it_found": 2}, "doubts": ["Some of these results are doubtful; see the notes after them."], "channels": [{"reaction": "SiCl(CH3)3 → Si(CH2)(CH3)2 + HCl", "how": "H moves from C to Cl through a ring of 4 atoms, and the bond between that Cl and Si breaks", "products_less_the_molecule": {"enthalpy_at_298_K_kJ_per_mol": {"ωB97M-V": 327.1, "PBE0-D3(BJ)": 329.5, "r²SCAN-D4": 327.4, "ωB97M(2)": 325.9, "CCSD(T)": 320.2}, "agreement": "They agree on its sign, and span 9 kJ/mol, or 3% of ωB97M-V's.", "the_same_in_plane_waves": {"rev-vdW-DF2": 306.9, "r²SCAN+rVV10": 330.4, "optB88-vdW": 310.0, "RPBE": 286.6}, "PBE0-D3(BJ)_entropy_at_298_K_and_1_bar_J_per_mol_K": 150}, "saddle": {"notes": "It's the lowest of 16 tries with the learned potential, refined in PBE0-D3(BJ). Only the potential's own saddle, which lies close by, was followed downhill to both sides. In ωB97M-V's enthalpy it lies below the separate products.", "over_the_molecule": {"enthalpy_at_298_K_kJ_per_mol": {"ωB97M-V": 310.2, "PBE0-D3(BJ)": 296.7, "r²SCAN-D4": 291.9, "ωB97M(2)": 314.1, "CCSD(T)": 313.4}, "agreement": "They agree on its sign, and span 22 kJ/mol, or 7% of ωB97M-V's.", "the_same_in_plane_waves": {"rev-vdW-DF2": 273.7, "r²SCAN+rVV10": 292.9, "optB88-vdW": 278.1, "RPBE": 271.1}, "PBE0-D3(BJ)_entropy_at_298_K_and_1_bar_J_per_mol_K": 19}, "in_PBE0-D3(BJ)": {"imaginary_wavenumber_cm⁻¹": 625, "breaking": [{"bond": "C–H", "length_Å": 1.577, "PBE0_order": 0.3}, {"bond": "Si–Cl", "length_Å": 3.135, "PBE0_order": 0.1}], "forming": [{"bond": "Cl–H", "length_Å": 1.497, "PBE0_order": 0.54}], "atoms_Å": "C 0.000 0.000 0.000; H 1.085 0.129 0.022; H -0.475 0.975 0.098; H -0.270 -0.424 -0.970; Si -0.557 -1.143 1.338; C 0.145 -2.849 1.279; H 1.235 -2.826 1.350; H -0.251 -3.461 2.088; H -0.121 -3.314 0.326; C -1.808 -0.711 2.442; H -2.161 0.311 2.520; H -2.076 -1.358 3.269; H -2.670 -1.288 1.255; Cl -3.314 -1.868 0.035"}}, "forward_rate_at_300_°C": {"log10_per_s_in_100_Pa_of_N2": {"ωB97M-V": -14.5, "PBE0-D3(BJ)": -13.3, "r²SCAN-D4": -12.8, "ωB97M(2)": -14.8, "CCSD(T)": -14.8}, "in_ωB97M-V": {"at_high_pressure": {"log10_per_s": -14.5, "Arrhenius_energy_kJ_per_mol": 310, "log10_of_the_prefactor_per_s": 13.7}, "log10_of_the_share_of_10_Pa_of_this_reactant_that_this_step_alone_would_split_at_equilibrium": -9.0}}}, {"reaction": "SiCl(CH3)3 → SiCl(CH3)2 + CH3", "how": "a covalent bond breaks", "products_less_the_molecule": {"enthalpy_at_298_K_kJ_per_mol": {"ωB97M-V": 397.7, "PBE0-D3(BJ)": 375.2, "r²SCAN-D4": 358.8, "ωB97M(2)": 396.3, "CCSD(T)": 387.4}, "agreement": "They agree on its sign, and span 39 kJ/mol, or 10% of ωB97M-V's.", "the_same_in_plane_waves": {"rev-vdW-DF2": 369.8, "r²SCAN+rVV10": 360.0, "optB88-vdW": 366.1, "RPBE": 338.5}, "PBE0-D3(BJ)_entropy_at_298_K_and_1_bar_J_per_mol_K": 173}, "ceiling_on_the_forward_rate_at_300_°C": {"log10_per_s_in_100_Pa_of_N2": {"ωB97M-V": -17.2, "PBE0-D3(BJ)": -15.1, "r²SCAN-D4": -13.6, "ωB97M(2)": -17.0, "CCSD(T)": -16.2}, "in_ωB97M-V": {"at_high_pressure": {"log10_per_s": -17.2, "Arrhenius_energy_kJ_per_mol": 396, "log10_of_the_prefactor_per_s": 18.9}, "log10_of_the_share_of_10_Pa_of_this_reactant_that_this_step_alone_would_split_at_equilibrium": -11.6}}}, {"reaction": "SiCl(CH3)3 → SiCl(CH2)(CH3)2 + H", "how": "a covalent bond breaks", "products_less_the_molecule": {"enthalpy_at_298_K_kJ_per_mol": {"ωB97M-V": 426.4, "PBE0-D3(BJ)": 413.1, "r²SCAN-D4": 407.0, "ωB97M(2)": 428.8, "CCSD(T)": 424.4}, "agreement": "They agree on its sign, and span 22 kJ/mol, or 5% of ωB97M-V's.", "the_same_in_plane_waves": {"rev-vdW-DF2": 424.1, "r²SCAN+rVV10": 406.8, "optB88-vdW": 418.7, "RPBE": 400.6}, "PBE0-D3(BJ)_entropy_at_298_K_and_1_bar_J_per_mol_K": 133}, "ceiling_on_the_forward_rate_at_300_°C": {"log10_per_s_in_100_Pa_of_N2": {"ωB97M-V": -21.3, "PBE0-D3(BJ)": -20.1, "r²SCAN-D4": -19.5, "ωB97M(2)": -21.5, "CCSD(T)": -21.1}, "in_ωB97M-V": {"at_high_pressure": {"log10_per_s": -21.3, "Arrhenius_energy_kJ_per_mol": 428, "log10_of_the_prefactor_per_s": 17.7}, "log10_of_the_share_of_10_Pa_of_this_reactant_that_this_step_alone_would_split_at_equilibrium": -13.9}}}, {"reaction": "SiCl(CH3)3 → C2H6 + SiClCH3", "how": "an elimination", "products_less_the_molecule": {"enthalpy_at_298_K_kJ_per_mol": {"ωB97M-V": 245.0, "PBE0-D3(BJ)": 255.5, "r²SCAN-D4": 264.8, "ωB97M(2)": 247.8, "CCSD(T)": 246.2}, "agreement": "They agree on its sign, and span 20 kJ/mol, or 8% of ωB97M-V's.", "the_same_in_plane_waves": {"rev-vdW-DF2": 228.6, "r²SCAN+rVV10": 266.2, "optB88-vdW": 229.9, "RPBE": 209.2}, "PBE0-D3(BJ)_entropy_at_298_K_and_1_bar_J_per_mol_K": 162}, "saddle": "In 48 tries the learned potential found no saddle that joins these, which doesn't show that there is none. It has no rate."}], "these_channels_together": {"conditions": "10 Pa of the vapour in 100 Pa of N2. In ωB97M-V at 300 °C the fastest is SiCl(CH3)3 → Si(CH2)(CH3)2 + HCl, which has the rate of its saddle. It's for single molecules, with no oligomer counted.", "fastest_of_them_at_300_°C": "the same in every method", "log10_of_the_forward_rate_per_s": {"100 °C": {"ωB97M-V": -29.6, "PBE0-D3(BJ)": -28.3, "r²SCAN-D4": -28.0, "ωB97M(2)": -30.2, "CCSD(T)": -30.1}, "200 °C": {"ωB97M-V": -20.5, "PBE0-D3(BJ)": -19.0, "r²SCAN-D4": -18.4, "ωB97M(2)": -20.9, "CCSD(T)": -20.8}, "300 °C": {"ωB97M-V": -14.5, "PBE0-D3(BJ)": -13.3, "r²SCAN-D4": -12.8, "ωB97M(2)": -14.8, "CCSD(T)": -14.8}, "400 °C": {"ωB97M-V": -10.3, "PBE0-D3(BJ)": -9.2, "r²SCAN-D4": -8.5, "ωB97M(2)": -10.6, "CCSD(T)": -10.4}}, "spread_across_methods_in_powers_of_ten": {"100 °C": 2.1, "200 °C": 2.5, "300 °C": 2.1, "400 °C": 2.0}, "°C_at_which_the_forward_rate_reaches_0.01_per_s": {"ωB97M-V": 715, "PBE0-D3(BJ)": 660, "r²SCAN-D4": 620, "ωB97M(2)": 710, "CCSD(T)": 690}, "°C_at_which_SiCl(CH3)3 → Si(CH2)(CH3)2 + HCl_alone_would_split_1%_of_10_Pa_of_its_reactant_at_equilibrium": {"ωB97M-V": "over 800", "PBE0-D3(BJ)": "over 800", "r²SCAN-D4": "over 800", "ωB97M(2)": "over 800", "CCSD(T)": 785}}, "species": [{"species": "SiCl(CH3)3", "spin_in_ωB97M-V": "singlet", "in_PBE0-D3(BJ)": {"bond_lengths_Å": {"C–H": [1.09], "Si–C": [1.86], "Si–Cl": [2.08]}, "dipole_moment_D": 2.26, "highest_filled_level_eV": -8.34, "orbital_gap_eV": 8.03, "zero_point_energy_kJ_per_mol": 295.1, "entropy_at_298_K_J_per_mol_K": 362, "atoms_Å": "C 0.000 0.000 0.000; H 0.823 0.461 0.552; H -0.717 0.781 -0.258; H 0.401 -0.413 -0.927; Si -0.806 -1.328 1.025; C 0.379 -2.712 1.408; H 1.215 -2.343 2.008; H -0.118 -3.506 1.968; H 0.782 -3.144 0.491; C -1.569 -0.631 2.574; H -0.799 -0.191 3.213; H -2.079 -1.410 3.141; H -2.297 0.146 2.333; Cl -2.350 -2.135 -0.113"}}, {"species": "CH3", "spin_in_ωB97M-V": "doublet", "in_PBE0-D3(BJ)": {"bond_lengths_Å": {"C–H": [1.08]}, "atoms_Å": "C 0.000 0.000 0.000; H 0.208 0.568 0.894; H -0.318 -1.029 0.076; H 0.110 0.460 -0.970"}}, {"species": "SiCl(CH3)2", "spin_in_ωB97M-V": "doublet", "in_PBE0-D3(BJ)": {"bond_lengths_Å": {"C–H": [1.09], "Si–C": [1.87], "Si–Cl": [2.08]}, "atoms_Å": "C 0.000 0.000 0.000; H -0.758 0.784 -0.086; H 0.845 0.394 0.569; H 0.345 -0.258 -1.001; Si -0.721 -1.490 0.867; C -1.362 -1.077 2.574; H -1.800 -1.953 3.051; H -0.548 -0.708 3.203; H -2.129 -0.300 2.505; Cl -2.315 -2.186 -0.267"}}, {"species": "SiCl(CH2)(CH3)2", "spin_in_ωB97M-V": "doublet", "in_PBE0-D3(BJ)": {"bond_lengths_Å": {"C–H": [1.08, 1.09], "Si–C": [1.84, 1.86], "Si–Cl": [2.09]}, "atoms_Å": "C 0.000 0.000 0.000; H 0.335 -0.584 -0.851; H -0.895 -0.377 0.484; Si 0.808 1.572 0.502; C 0.544 1.916 2.310; H -0.521 1.930 2.549; H 1.022 1.146 2.920; H 0.965 2.885 2.584; C 2.604 1.589 0.021; H 3.059 2.551 0.261; H 3.150 0.807 0.555; H 2.719 1.417 -1.050; Cl -0.122 3.116 -0.548"}}, {"species": "H", "spin_in_ωB97M-V": "doublet"}, {"species": "Si(CH2)(CH3)2", "spin_in_ωB97M-V": "singlet", "in_PBE0-D3(BJ)": {"bond_lengths_Å": {"C–H": [1.08, 1.09], "Si–C": [1.7, 1.86]}, "atoms_Å": "C 0.000 0.000 0.000; H 0.806 0.172 -0.703; H -0.935 -0.333 -0.435; Si 0.188 0.237 1.671; C -1.183 -0.053 2.896; H -0.898 -0.814 3.627; H -1.413 0.861 3.448; H -2.087 -0.386 2.385; C 1.784 0.809 2.439; H 2.545 0.961 1.673; H 1.643 1.749 2.978; H 2.157 0.075 3.157"}}, {"species": "HCl", "spin_in_ωB97M-V": "singlet", "in_PBE0-D3(BJ)": {"bond_lengths_Å": {"Cl–H": [1.28]}, "atoms_Å": "Cl 0.000 0.000 0.000; H -1.251 0.157 -0.211"}}, {"species": "C2H6", "spin_in_ωB97M-V": "singlet", "in_PBE0-D3(BJ)": {"bond_lengths_Å": {"C–H": [1.09], "C–C": [1.52]}, "atoms_Å": "C 0.000 0.000 0.000; H -0.835 0.075 -0.699; H 0.750 -0.650 -0.455; H 0.440 0.995 0.092; C -0.451 -0.534 1.348; H -0.893 -1.528 1.256; H -1.201 0.117 1.803; H 0.384 -0.609 2.047"}}, {"species": "SiClCH3", "spin_in_ωB97M-V": "singlet", "in_PBE0-D3(BJ)": {"bond_lengths_Å": {"C–H": [1.09], "Si–C": [1.89], "Si–Cl": [2.1]}, "atoms_Å": "C 0.000 0.000 0.000; H 0.657 -0.063 0.874; H 0.260 -0.841 -0.651; H -1.037 -0.107 0.324; Si 0.279 1.630 -0.907; Cl 2.326 1.412 -1.298"}}], "relaxed_again_in_plane_waves": {"method": "From the same search, relaxed in rev-vdW-DF2 with the spin held, and with vibrations by finite differences. Its entropy is harmonic, at 1 bar, with softer modes raised to 50 cm⁻¹.", "species": [{"species": "SiCl(CH3)3", "in_rev-vdW-DF2": {"spin": "singlet", "entropy_at_298_K_J_per_mol_K": 365, "wavenumbers_cm⁻¹_(imaginary_as_negative)": "142 162 163 168 169 212 226 226 460 620 670 680 681 751 751 844 846 846 1242 1242 1251 1397 1404 1405 1411 1411 1423 2942 2942 2944 3015 3016 3018 3028 3029 3029"}}]}, "notes_on_the_results": {"doubts": ["The total lacks SiCl(CH3)3 → C2H6 + SiClCH3, which has no rate but may be faster."]}, "run_times": ["search over shapes, conformers and spins, with the learned potential OrbMol-v2, 8 runs (2 to 14 atoms): 6 to 35 s each on 4 vCPUs (AMD EPYC, Intel Xeon).", "rev-vdW-DF2 relaxations and vibrations in plane waves, in the DFT code (14 atoms): 900 s on 8 vCPUs (AMD EPYC).", "single points in four functionals in plane waves, in the DFT code, 11 runs (1 to 14 atoms): 42 to 202 s each on 8 vCPUs (AMD EPYC).", "PBE0-D3(BJ) relaxations and vibrations, in the DFT code, 9 runs (1 to 14 atoms): 3 to 114 s each on 4 vCPUs (AMD EPYC).", "single points in four functionals, with PBE0's charges and bond orders, in the DFT code, 10 runs (1 to 14 atoms): 4 to 103 s each on 4 vCPUs (AMD EPYC).", "survey of the ways to fall apart, with the learned potential OrbMol-v2 (14 atoms): 46 s on 4 vCPUs (AMD EPYC).", "CCSD(T) in a triple-zeta basis, and MP2 in a quadruple-zeta one, in the DFT code, 3 runs (13 to 14 atoms): 37 to 168 s each on 16 vCPUs (AMD EPYC).", "CCSD(T) in a triple-zeta basis, and MP2 in a quadruple-zeta one, in the DFT code, 4 runs (1 to 8 atoms): 2 to 8 s each on 4 vCPUs (AMD EPYC).", "CCSD(T) in a triple-zeta basis, and MP2 in a quadruple-zeta one, in the DFT code, 3 runs (6 to 12 atoms): 13 to 102 s each on 8 vCPUs (AMD EPYC).", "search for a saddle point, with the learned potential OrbMol-v2, 3 runs (14 atoms): 128 to 447 s each on 4 vCPUs (AMD EPYC).", "PBE0-D3(BJ) saddle search and vibrations, in the DFT code (14 atoms): 102 s on 4 vCPUs (AMD EPYC)."]}